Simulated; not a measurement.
{"formula": "LaRh2Cu3", "space_group": "P6/mmm", "property": "relaxed structure and formation energy", "method": {"name": "r²SCAN", "program": "dft", "known_error": "On alloys and other crystals with few anions or none in our tests, it missed measured formation enthalpies by 0.05 eV per atom and volumes by 1.5% on average. Its competing phases and elements may have used any of our builds. Put on one zero, their energies agreed within 0.13 meV per atom in nine of ten, but about one magnetic run in fifty ended in another state."}, "notes": ["A learned potential took the relaxation's first steps, and DFT finished it. No distortion of lower symmetry was looked for, except any that an order of spins or orbitals brings, so the crystal may be unstable against one.", "The hull is built from a list of measured and predicted phases of these elements, in the same method. Most of those were relaxed by a learned potential and then loosely by DFT, which in a few left the potential's cell as it was.", "In our tests the cohesive energies of 22 transition metals missed by 0.4 eV per atom on average, and a compound carries its elements' errors in proportion.", "The states at the Fermi level are averaged over about 0.1 eV.", "The formation energy is relative to double hcp La, fcc Rh and fcc Cu.", "Our list of phases has no other structure of this formula, so none was compared."], "values": {"formation_energy_eV_per_atom": -0.287, "energy_above_hull_meV_per_atom": 79, "cohesive_energy_eV_per_atom": 4.7, "band_gap_eV": 0.0, "states_at_fermi_level_per_eV_per_atom": 0.82, "unenhanced_sommerfeld_coefficient_mJ_per_K2_per_mol_of_atoms": 1.93, "density_g_per_cm3": 9.27, "volume_Å3_per_atom": 15.99, "magnetic_order": "none", "dimensions_of_bonding": 3, "is_polar": false, "nearest_neighbours_Å": {"Cu–Cu": 2.53, "Rh–Cu": 2.61, "La–Rh": 2.92}, "neighbours": {"La": "6 Rh at 2.92 Å and 12 Cu at 3.33 Å", "Rh": "6 Cu at 2.61 Å, 3 La at 2.92 Å and 3 Rh at 2.92 Å", "Cu": "4 Cu at 2.53 Å, 4 Rh at 2.61 Å and 4 La at 3.33 Å [icosahedron]"}, "lowest_mixture_of_other_formulas": [{"formula": "LaRh2", "space_group": "Fd-3m", "share_of_atoms": 0.5, "formation_energy_eV_per_atom": -0.731, "structure_is_from": "the Materials Project"}, {"formula": "Cu", "share_of_atoms": 0.5}], "energy_above_that_mixture_meV_per_atom": 79}, "structure": {"cell": {"a": 5.059, "c": 4.328}, "sites": [["La", "1a", 0, 0, 0], ["Rh", "2c", "1/3", "2/3", 0], ["Cu", "3g", 0.5, 0, 0.5]], "relaxed_in": "r²SCAN", "before_relaxation": {"source": "a calculated one from the Alexandria database", "space_group": "P6/mmm", "cell": {"a": 5.11, "c": 4.375}, "sites": [["La", "1a", 0, 0, 0], ["Rh", "2c", "1/3", "2/3", 0], ["Cu", "3g", 0.5, 0, 0.5]]}}, "notes_on_the_results": {"notes": ["No lower state came from starting with parallel or opposed spins."]}, "run_times": {"relaxation_and_ground_state": ["The learned potential PET-MAD, first guess at the structure, which DFT may not use (6 atoms): 17 s on 4 vCPUs (AMD EPYC).", "r²SCAN single point, 12 runs: from 8 s (6 atoms, 392 k-points, light settings) to 45 s (12 atoms, 192 k-points, spin-polarised, light settings) on 4 vCPUs (AMD EPYC), summing to 3.8 min.", "r²SCAN relaxation (6 atoms, 576 k-points, 5 steps): 15 s on 4 vCPUs (AMD EPYC).", "r²SCAN relaxation (6 atoms, 1,200 k-points, 4 steps): 8 s on 16 vCPUs (AMD EPYC).", "r²SCAN single point with band energies (6 atoms, 576 k-points, bands at 192 k-points): 14 s on 4 vCPUs (AMD EPYC).", "Together these used 20 vCPU-minutes."]}}